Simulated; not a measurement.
{"formula": "C12H17NO5S", "space_group": "P-1", "property": "effective masses", "method": {"name": "r²SCAN+rVV10 without spin–orbit coupling or phonons, as the bare bands' conductivity masses, averaged over each edge's carriers at 300 K", "program": "The DFT code and BoltzTraP2 26.3.1"}, "notes": ["A carrier's mass is the harmonic mean over directions.", "The distance to the next band is the least at one k-point, among the states within 0.1 eV of the edge.", "A density-of-states mass gives the effective density of states at 300 K, and can lie under the conductivity mass where a band isn't parabolic.", "Values are capped at 50 mₑ. A heavier mass is only rough, and the interpolation's noise can make it far too light.", "Coordinates of k are in the reciprocal axes of the conventional cell.", "The remaining notes are on the crystal's structure and ground state.", "In a crystal of molecules, the gap in r²SCAN+rVV10 was typically 35 to 45% narrower than by G₀W₀ in our tests."], "values": {"electron_mass_mₑ": 7.5, "electron_masses_by_direction_mₑ": {"at 19° from the normal to the bc plane": 3.6, "at 18° from b": 9.3, "at 5° from the normal to the ab plane": "over 50"}, "electron_density_of_states_mass_mₑ": 5.9, "effective_density_of_conduction_states_at_300_K_per_cm3": 3.6e+20, "conduction_bottom_at": "zone-boundary point k = (0.5, 0, 0)", "distance_to_the_next_conduction_band_eV": 0.09, "hole_mass_mₑ": 16, "hole_masses_by_direction_mₑ": {"at 21° from [101]": 8.2, "at 30° from [10−1]": 18, "at 3° from b": "over 50"}, "hole_density_of_states_mass_mₑ": 10, "effective_density_of_valence_states_at_300_K_per_cm3": 8.2e+20, "valence_top_at": "zone-boundary point k = (0.5, −0.5, 0)", "distance_to_the_next_valence_band_eV": 0.0}, "structure": {"cell": {"a": 4.669, "b": 11.046, "c": 12.382, "alpha": 95.28, "beta": 99.64, "gamma": 92.25}, "sites": [["C", "2i", 0.0423, 0.1915, 0.2549], ["C", "2i", 0.025, 0.527, 0.2448], ["C", "2i", 0.0529, 0.0325, 0.6683], ["C", "2i", 0.1359, 0.5481, 0.1405], ["C", "2i", 0.1619, 0.049, 0.3908], ["C", "2i", 0.1746, 0.8906, 0.803], ["C", "2i", 0.2072, 0.161, 0.3518], ["C", "2i", 0.2247, 0.0028, 0.7645], ["C", "2i", 0.2474, 0.3578, 0.5119], ["C", "2i", 0.3194, 0.2044, 0.8782], ["C", "2i", 0.4514, 0.6924, 0.0814], ["C", "2i", 0.4601, 0.0942, 0.8241], ["H", "2i", 0.0363, 0.4294, 0.9243], ["H", "2i", 0.0581, 0.39, 0.7204], ["H", "2i", 0.0814, 0.2791, 0.2257], ["H", "2i", 0.0888, 0.1197, 0.6375], ["H", "2i", 0.1525, 0.543, 0.7724], ["H", "2i", 0.0824, 0.3993, 0.4562], ["H", "2i", 0.1413, 0.2983, 0.5601], ["H", "2i", 0.1502, 0.2365, 0.0193], ["H", "2i", 0.1628, 0.2382, 0.8133], ["H", "2i", 0.1981, 0.4974, 0.3056], ["H", "2i", 0.1598, 0.9116, 0.0779], ["H", "2i", 0.2424, 0.4695, 0.1083], ["H", "2i", 0.2919, 0.1042, 1.007], ["H", "2i", 0.2894, 0.026, 0.4666], ["H", "2i", 0.3059, 0.8668, 0.8778], ["H", "2i", 0.3942, 0.4266, 0.5645], ["H", "2i", 0.4223, 0.8709, 0.2373], ["O", "2i", 0.3516, 0.6498, 0.1663], ["O", "2i", 0.3413, 0.7942, 0.492], ["O", "2i", 0.3522, 0.9595, 0.096], ["O", "2i", 0.371, 0.6534, 0.9858], ["O", "2i", 0.4233, 0.6511, 0.6378], ["N", "2i", 0.1711, 0.165, 0.964], ["S", "2i", 0.4598, 0.2693, 0.433]], "relaxed_in": "r²SCAN+rVV10", "starting_structure": "a measured one from the Crystallography Open Database"}, "ground_state": {"method": "r²SCAN+rVV10", "program": "dft", "energy_above_hull_meV_per_atom": 191, "magnetic_order": "none"}, "notes_on_the_results": {"notes": ["Electrons, whose edge lies at the zone-boundary point k = (0.5, 0, 0): 3.61 mₑ at 19° from the normal to the bc plane, 9.35 at 18° from b and 63 at 5° from the normal to the ab plane, with a harmonic mean of 7.51. Their density-of-states mass, with all bands and valleys, is 5.86 mₑ. At the edge's own wavevector, the next band lies 0.21 eV higher. Among the states within 0.1 eV of the edge, that vertical distance falls to about 0.09 eV.", "Holes, whose edge lies at the zone-boundary point k = (0.5, −0.5, 0): 8.23 mₑ at 21° from [101], 18.5 at 30° from [10−1] and 70 at 3° from b, with a harmonic mean of 15.8. Their density-of-states mass, with all bands and valleys, is 10.2 mₑ. At the edge's own wavevector, the next band lies 0.08 eV lower. Among the states within 0.1 eV of the edge, that vertical distance falls to zero.", "The remaining notes are on the crystal's structure and ground state.", "Its volume ends 7% smaller than in the measured structure from which it began. The calculation leaves out thermal and zero-point expansion."], "on_the_method": {"known_error": "We have no test on crystals of molecules or on bands as narrow as its electrons' and holes', whose masses depend strongly on the functional, and whose real carriers often hop as small polarons."}}, "run_times": {"this_property": ["r²SCAN+rVV10 single point with band energies, 6 runs (72 atoms, 16 k-points): from 12 s (bands at 1 k-point) to 1.7 min (bands at 320 k-points) on 16 vCPUs (Intel Xeon), summing to 6.2 min.", "BoltzTraP2, band interpolation and Boltzmann transport (72 atoms, 9 bands, 358 irreducible k-points): 4 s on 4 vCPUs (AMD EPYC).", "Together these used 1.7 vCPU-hours."]}}